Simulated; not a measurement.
{"formula": "Rb3TeS2", "space_group": "P-62m", "property": "electric field gradients and quadrupole couplings", "method": {"name": "r²SCAN+rVV10", "program": "dft", "known_error": "In our tests on 74 crystals, 83 quadrupole couplings of various elements lay typically 10% from the measured ones, and within 25% four times in five, though small ones can be far off."}, "notes": ["The gradients are for atoms at rest. Vzz is the tensor's principal value of largest size. A coupling is the size of eQVzz/h, for the isotope's tabulated quadrupole moment Q (Stone, IAEA, INDC(NDS)-0833, 2021). A site's number counts its element's sites in the structure's order.", "Spin–orbit coupling is left out, which can move the gradients at and beside Te. In our tests it moved some heavy elements' by next to nothing, and Bi's in Bi₂Se₃ by over half.", "The remaining notes are on the crystal's structure and ground state.", "Without spin–orbit coupling, a narrow gap in r²SCAN+rVV10 of a compound of Sb, Te, Hg or Tl can be too wide as well as too narrow.", "With spin–orbit coupling a gap in r²SCAN+rVV10 is usually too narrow, so it needn't be nearer the real one than the gap without."], "values": {"sites": {"Rb1": {"Vzz_1e21_V_per_m2": -2.8, "asymmetry": 0.6, "Vzz_axis": "at right angles to c", "isotope": "87Rb", "quadrupole_coupling_size_MHz": 9.05, "highest_NQR_line_MHz": 4.79}, "Rb2": {"Vzz_1e21_V_per_m2": 1.4, "asymmetry": 0.24, "Vzz_axis": "at right angles to c", "isotope": "87Rb", "quadrupole_coupling_size_MHz": 4.5, "highest_NQR_line_MHz": 2.27}, "Te": {"Vzz_1e21_V_per_m2": 84.5, "asymmetry": 0.0}, "S": {"Vzz_1e21_V_per_m2": 28.6, "asymmetry": 0.0, "isotope": "33S", "quadrupole_coupling_size_MHz": 48.0, "highest_NQR_line_MHz": 24.0}}}, "structure": {"cell": {"a": 9.24, "c": 6.233}, "sites": [["Rb", "3f", 0.3388, 0, 0], ["Rb", "3g", 0.6246, 0, 0.5], ["Te", "2e", 0, 0, 0.2779], ["S", "4h", "1/3", "2/3", 0.1723]], "relaxed_in": "r²SCAN+rVV10", "starting_structure": "a calculated one from the Open Quantum Materials Database"}, "ground_state": {"method": "r²SCAN+rVV10", "program": "dft", "energy_above_hull_meV_per_atom": 42, "magnetic_order": "none"}, "run_times": {"this_property": ["r²SCAN+rVV10 single point with electric field gradients (12 atoms, 96 k-points): 31 s on 4 vCPUs (Intel Xeon)."]}}